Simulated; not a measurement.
{"formula": "Ba2TiSi2O8", "space_group": "P4bm", "property": "Seebeck coefficient against doping and temperature", "of": {"carriers": "holes"}, "method": {"name": "Boltzmann equation at a constant relaxation time, on r²SCAN's bands with spin–orbit coupling", "program": "The DFT code and BoltzTraP2 26.3.1", "known_error": "In our only tests with gaps over 1 eV in r²SCAN, on three oxides and TiCoSb, whose gaps reach 2.2 eV, it fell short of all 14 measured coefficients, typically by a third. Our checks add no k-points between the lines that a note describes, so a value can occasionally be off by several times what they show, above all where many bands cross near an edge, as in a supercell."}, "notes": ["Each mass is that of one parabolic band with as many holes and the same conductivity or Seebeck coefficient.", "The values without an axis are for grains of all orientations side by side.", "While one sign of carrier conducts, the coefficient depends on how the relaxation time changes with energy, and not on its length. The second set of values has scattering in proportion to the density of states, which in doped crystals missed measurements by more, nearly always falling short, and sometimes had the wrong sign.", "Doping only moves the Fermi level in the static crystal's bands, which is crude at 10²¹ per cm³. Phonon drag and polarons are left out, and whether the crystal can be so doped or so heated isn't calculated.", "The remaining notes are on the crystal's structure and ground state.", "In a wide-gap oxide of Ti, V, Nb, Ta, Mo or W, the gap in r²SCAN is typically 0 to 15% below the measured edge of absorption, by our tests."], "caution": "Some of these results are doubtful; see the notes after them.", "structure": {"cell": {"a": 8.552, "c": 5.214}, "sites": [["Ba", "4c", 0.1731, 0.6731, 0], ["Ti", "2a", 0, 0, 0.4596], ["Si", "4c", 0.3719, 0.8719, 0.4831], ["O", "2a", 0, 0, 0.7833], ["O", "2b", 0.5, 0, 0.3673], ["O", "4c", 0.3736, 0.8736, 0.7884], ["O", "8d", 0.0772, 0.2073, 0.3518]], "relaxed_in": "r²SCAN", "starting_structure": "a measured one from the Crystallography Open Database"}, "values": {"net_doping_per_cm3": [1e+18, 1e+19, 1e+20, 1e+21], "seebeck_coefficient_microvolt_per_K": {"300 K": [762, 563, 365, 165], "600 K": [806, 607, 409, 209], "900 K": [832, 633, 435, 235]}, "seebeck_coefficient_with_scattering_by_density_of_states_microvolt_per_K": {"300 K": [749, 550, 354, 166], "600 K": [806, 607, 409, 210], "900 K": [829, 630, 432, 232]}, "seebeck_coefficient_by_axis_microvolt_per_K": {"a": {"300 K": [762, 564, 365, 165], "600 K": [800, 602, 403, 201], "900 K": [820, 622, 423, 222]}, "c": {"300 K": [744, 546, 349, null], "600 K": [924, 726, 529, 342], "900 K": [960, 762, 563, 364]}}, "conductivity_over_relaxation_time_1e18_per_ohm_m_s": {"300 K": [0.0073, 0.073, 0.72, 6.6], "600 K": [0.0051, 0.051, 0.51, 4.8], "900 K": [0.0039, 0.039, 0.39, 3.7]}, "conductivity_over_relaxation_time_by_axis_1e18_per_ohm_m_s": {"a": {"300 K": [0.011, 0.11, 1.0, 9.6], "600 K": [0.0073, 0.073, 0.73, 6.8], "900 K": [0.0054, 0.054, 0.53, 5.0]}, "c": {"300 K": [0.00066, 0.0066, 0.065, null], "600 K": [0.00071, 0.0071, 0.071, 0.73], "900 K": [0.00099, 0.0099, 0.1, 1.0]}}, "fermi_level_below_the_valence_band_top_eV": {"300 K": [-0.18, -0.12, -0.06, 0.01], "600 K": [-0.4, -0.28, -0.16, -0.03], "900 K": [-0.64, -0.46, -0.28, -0.09]}, "conductivity_mass_in_electron_masses": {"300 K": [3.9, 3.9, 3.9, 4.3], "600 K": [5.5, 5.5, 5.5, 5.9], "900 K": [7.2, 7.2, 7.2, 7.7]}, "seebeck_mass_in_electron_masses": {"300 K": [8.0, 8.0, 7.9, 7.0], "600 K": [5.6, 5.6, 5.6, 5.2], "900 K": [4.6, 4.6, 4.6, 4.3]}, "highest_power_factor_over_relaxation_time_1e10_W_per_m_K2_s": {"300 K": 18, "600 K": 21, "900 K": 20}, "doping_at_that_power_factor_per_cm3": {"300 K": 7e+20, "600 K": 1e+21, "900 K": 1e+21}, "seebeck_coefficient_at_that_power_factor_microvolt_per_K": {"300 K": 192, "600 K": 209, "900 K": 235}, "gap_of_these_bands_eV": 4.39}, "ground_state": {"method": "r²SCAN", "program": "dft", "energy_above_hull_meV_per_atom": 0, "magnetic_order": "none"}, "notes_on_the_results": {"notes": ["The bands have a gap of 4.39 eV, against a gap of 4.39 eV without spin–orbit coupling.", "Within 0.3 eV of their top, the valence bands have maxima at a point near k = (0.25, 0.25, 0.04) (4 valleys), at X (2 valleys, with one spin, 0.07 eV lower), at Z (one valley, 0.11 eV lower), at Z (one valley, 0.13 eV lower) and further off at other points. Here k is in the reciprocal axes of the conventional cell. Valleys with a barrier of under 15 meV between them count as one. Where the coupling parts the spins, a valley that is named for a point may lie beside it. Where two bands cross, the interpolation can make the crossing look like a valley.", "The sums count the calculated bands' states within 1.2 eV of the band edges, with BoltzTraP2's limit on the Fermi function's argument (fd._FD_XMAX) set to 60. For the second set, our script finds the mean squared velocity at each energy in bins of 0.005 meV, on up to eight randomly shifted k-meshes.", "BoltzTraP2 interpolated the bands from 273 k-points that symmetry leaves distinct, and misses further points near the edges by about 1 meV. The crystal's lattice planes lie up to 8.6 Å apart, so each k-point near a band edge was put on a line of 12 across the zone, at right angles to those planes. As a check, the sums were repeated with lines of half as many, with other random shifts. That changes the given tables of Seebeck coefficients and conductivities by 4% or less, with a coefficient's size taken as at least 86 μV/K and at most 500. Any that it changes by over 5%, or doesn't give, is null, as is an axis's coefficient wherever its conductivity is. So is any mass or power factor that rests on one, or itself changes by over 10%, or whose best doping isn't settled.", "The highest power factor is sought among the dopings of 10¹⁷ to 10²¹ per cm³ that give the coefficient the carriers' own sign, and leave the Fermi level within 0.5 eV of the gap. At 600 and 900 K it is still rising at one of those limits."]}, "run_times": {"this_property": ["r²SCAN+SOC single point with band energies, 4 runs (26 atoms, 24 k-points): from 38 s (bands at 18 k-points) to 3.5 min (bands at 184 k-points) on 16 vCPUs, summing to 6.9 min.", "BoltzTraP2, band interpolation and Boltzmann transport, 2 runs (26 atoms, 50 bands): 40 s (150 irreducible k-points) and 51 s (273 irreducible k-points) on 4 vCPUs (AMD EPYC).", "BoltzTraP2, band interpolation and search for valleys (26 atoms, 50 bands, 95 irreducible k-points): 3 s on 4 vCPUs (AMD EPYC).", "Together these used 1.9 vCPU-hours."]}}